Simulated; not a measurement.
{"formula": "NiPt2", "space_group": "I4/mmm", "property": "optical response and colour of a metal", "method": {"name": "r²SCAN", "program": "dft", "known_error": "In our tests on 21 metals, its reflectance near 633 nm missed the measured one by 4 percentage points in the median, but by 19 to 28 in copper, TiN and AuAl₂, and in an earlier test by 38 in VN."}, "notes": ["The spectrum is that of independent particles, without local fields or spin–orbit coupling. The free electrons' damping isn't calculated, but taken as 0.1 eV. The transitions between bands are smeared by 0.1 eV, and their lifetimes, which would smooth peaks and dips, are left out.", "A reflectance is a flat surface's at normal incidence, and the colour is that of its mirror reflection in daylight. They and ε are means over polarisations. The film is free-standing and has that mean ε, and the sunlight is AM1.5G. The sphere is far smaller than the wavelength, and a value for a range is a mean over photon energy.", "These are the figures of the magnetic order that is given, and can change much with that order. The plasma energy and colour can be far off if the moments are false.", "The lowest plasmon is taken as the first energy at which ε₁ rises through zero with an ε₂ under 2, or under 5 if that zero is sharp.", "The remaining notes are on the crystal's structure and ground state.", "r²SCAN can give a metal moments that are too large, or that the real one lacks, and can choose the wrong order."], "structure": {"cell": {"a": 2.738, "c": 11.101}, "sites": [["Ni", "2a", 0, 0, 0], ["Pt", "4e", 0, 0, 0.3438]], "relaxed_in": "r²SCAN", "starting_structure": "a calculated one from the Alexandria database"}, "values": {"unscreened_plasma_energy_of_free_electrons_eV": 7.41, "least_unscreened_plasma_energy_over_polarisations_eV": 6.58, "polarisation_of_plasmon_and_onset": "across c", "lowest_plasmon_eV": null, "interband_onset_eV": null, "reflectance_percent": {"450 nm": 67, "550 nm": 70, "633 nm": 71, "650 nm": 71}, "permittivity_at_633_nm": {"ε1": -16, "ε2": 25}, "interband_ε2": {"0.5 eV": 82, "0.75 eV": 56, "1 eV": 46, "1.25 eV": 33, "1.5 eV": 28, "2 eV": 23, "3 eV": 12, "5 eV": 5.2}, "plasmonic_quality_−ε1/ε2_at_633_nm": 0.64, "colour_CIELAB": {"L*": 87, "a*": -1, "b*": 3, "C*": 3}, "sunlight_absorbed_by_an_opaque_piece_percent": 26, "daylight_through_a_10_nm_film_percent": 18, "width_of_hyperbolic_range_eV": 0.0, "absorption_of_a_small_sphere_in_water_um2_per_um3": {"400 to 700 nm": 13, "700 to 1350 nm": 3.0}, "mean_interband_ε2_from_800_to_2500_nm": 46}, "ground_state": {"method": "r²SCAN", "program": "dft", "energy_above_hull_meV_per_atom": 0, "magnetic_order": "ferromagnetic"}, "notes_on_the_results": {"notes": ["The DFT code found the electrons' ground state again for the spectrum, with its own PAW datasets, at the structure that an earlier build had relaxed. The spectrum's ε₁ includes, at each photon energy, the part from the empty bands above those that are summed, and from the atoms' cores where their datasets allow that.", "The free electrons' plasma energy is 7.41 eV (7.8 across c and 6.6 along c). The plasmon is given for light polarised across c, where the crystal conducts best. That polarisation's ε₁ first rises through zero at 6.41 eV, but with an ε₂ of 4.2 that is too damped to count as a plasmon. With such a loss a zero counts only if its width is under a fifth of its energy, and this one's width is more than that energy. That polarisation has no plasmon up to 24 eV.", "Up to 8 eV, the mean ε₂ of the transitions between bands has a local peak of 5.2 at 7.3 eV. For light polarised across c, the ε₂ of the transitions between bands is already over 1 at 0.3 eV, the lowest energy that is looked at, so no onset is given.", "The absorption of a small sphere of it in water has no strong, clear peak between 0.5 and 5 eV, but rises to 99 μm² per μm³ by 5 eV. The sphere's plasmon needs ε₁ near −3.5 and a small ε₂.", "From 7.66 eV to 8 eV, the highest that is looked at, ε₁ is negative for one polarisation and positive for another, and that is the widest of several such stretches. But to count as hyperbolic it has to be larger in size than ε₂ in both, and no such range is 0.05 eV wide. Within that stretch it comes nearest at 7.99 eV, where ε is −0.36 + 4.1i across c and 0.31 + 4.0i along c."]}, "run_times": {"this_property": ["r²SCAN single point with independent-particle optics (3 atoms, 6,272 k-points, 29 empty bands, k·p interpolation between 3,136 of the k-points, spin-polarised): 76 s on 16 vCPUs (Intel Xeon)."]}}